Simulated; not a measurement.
{"formula": "InSbSe2", "space_group": "R-3m", "property": "surface energy and work function", "of": {"face": "(1 0 -1 4)", "termination": "InSbSe2, with InSbSe2 at 2.99 Å beneath it as cut"}, "method": {"name": "r²SCAN+rVV10 on a slab", "program": "dft", "known_error": "In our r²SCAN tests, work functions were 0.2 eV too low on average and up to 0.7 (37 faces of 16 crystals), and five elements' mean surface energies within 21% of measurement; compounds' are untested."}, "notes": ["The surface stress is rough: in our test on one face of a metal, it went from 0.8 to 1.9 N/m with the mesh and the thickness.", "The cut breaks 5.6 In–Se (3.06 Å) and 5.6 Sb–Se (2.92 Å) bonds per nm², for the two new faces together.", "The slab is bare and stoichiometric. A learned potential (PET-OMat) chose its cut and starting positions, from which r²SCAN+rVV10 relaxed it. A reconstruction may have been missed, and no other thickness was tried.", "The values leave out spin–orbit coupling."], "caution": "Some of these results are doubtful; see the notes after them.", "values": {"surface_energy_J_per_m2": 0.35, "work_function_eV": 4.01, "tensile_surface_stress_averaged_over_directions_N_per_m": 0.1, "outer_atoms_move_out_from_slab_middle_A": {"Se": -0.14, "Sb": -0.18, "In": 0.06}}, "structure": {"cell": {"a": 4.182, "c": 21.112}, "sites": [["In", "3a", 0, 0, 0], ["Sb", "3b", 0, 0, 0.5], ["Se", "6c", 0, 0, 0.2445]], "relaxed_in": "r²SCAN+rVV10", "starting_structure": "a calculated one from the Alexandria database", "slab": {"atoms": 20, "thickness_A": 14.9, "surface_cell": {"a": 4.18, "b": 8.53, "gamma": 90.0}}}, "ground_state": {"method": "r²SCAN+rVV10", "program": "dft", "energy_above_hull_meV_per_atom": 162, "magnetic_order": "none"}, "notes_on_the_results": {"notes": ["The atoms of so soft a crystal can stay where the learned potential left them, with forces under the limit, so the outer atoms' moves are unsure."]}, "run_times": {"this_property": ["The learned potential PET-OMat, first guess at the structure, which DFT may not use (4 atoms): 12 s on 4 vCPUs (AMD EPYC).", "The learned potential PET-OMat, screening and relaxations of candidate slabs, 3 runs (at most 112 atoms): from 30 s (1 face) to 1.7 min (13 faces) on 16 vCPUs, summing to 2.8 min.", "r²SCAN+rVV10 relaxation in a fixed cell, 3 runs (cell with vacuum): from 40 s (20 atoms, 45 k-points, 7 steps) to 84 s (32 atoms, 25 k-points, 7 steps) on 16 vCPUs (AMD EPYC), summing to 3.2 min.", "r²SCAN+rVV10 relaxation in a fixed cell (16 atoms, 45 k-points, cell with vacuum, 6 steps): 2.3 min on 4 vCPUs (Intel Xeon Platinum 8259CL).", "r²SCAN+rVV10 single point, 4 runs: from 27 s (20 atoms, 91 k-points, cell with vacuum) to 82 s (32 atoms, 56 k-points, cell with vacuum) on 16 vCPUs (AMD EPYC), summing to 3.7 min.", "r²SCAN+rVV10 single point, 3 runs: from 66 s (16 atoms, 104 k-points, cell with vacuum) to 2.6 min (8 atoms, 1,040 k-points) on 4 vCPUs, summing to 4.9 min.", "r²SCAN+rVV10 single point with band energies, 2 runs (cell with vacuum): 38 s (16 atoms, 104 k-points, bands at 26 k-points) and 88 s (32 atoms, 56 k-points, bands at 20 k-points) on 16 vCPUs (AMD EPYC).", "Together these used 3.6 vCPU-hours.", "These runs were for 4 cuts of its faces together."]}}